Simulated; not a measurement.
{"formula": "Gd3ZrO", "space_group": "Pm-3m", "property": "altermagnetism and spin splitting", "method": {"name": "r²SCAN", "program": "dft", "known_error": "Its classing of a given order agreed with a second analysis for all 137 antiferromagnets in our tests, so it is as sure as the calculated order and structure."}, "notes": ["These values belong to the calculated collinear order, which may well not be the real one, and another order would have others.", "The remaining notes are on the crystal's structure and ground state.", "r²SCAN can give a metal moments that are too large, or that the real one lacks, and can choose the wrong order."], "caution": "The crystal's structure or ground state is in some doubt; see the notes after the results.", "values": {"is_altermagnet": false, "largest_spin_moment_within_a_sphere_μB": 7.06}, "structure": {"cell": {"a": 4.906}, "sites": [["Gd", "3c", 0, 0.5, 0.5], ["Zr", "1a", 0, 0, 0], ["O", "1b", 0.5, 0.5, 0.5]], "relaxed_in": "r²SCAN", "starting_structure": "a calculated one from the Alexandria database"}, "ground_state": {"method": "r²SCAN", "program": "dft", "energy_above_hull_meV_per_atom": 122, "magnetic_order": "antiferromagnetic"}, "notes_on_the_results": {"notes": ["In the calculated order, Zr spins are opposed in 1/3 of the Zr–Zr pairs at 4.91 Å and in 2/3 at 6.94 Å. In the calculated order, Gd spins are opposed in 2/3 of the Gd–Gd pairs at 3.47 Å and in 1/3 at 4.91 Å. The real crystal's pattern can be another.", "It isn't an altermagnet, since a translation takes one spin's atoms to the other's, which makes the two spins' bands the same at every k-point. None of the orders that were searched is one.", "The remaining notes are on the crystal's structure and ground state.", "In its magnetic order, a distortion strains the crystal by up to 1.0% and shifts atoms by up to 0.06 Å, which is averaged out in the structure that is given."]}}